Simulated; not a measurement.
{"formula": "Cr4OF11", "space_group": "P-1", "property": "Bader charges", "method": {"name": "r²SCAN+U (U = 1 eV on Cr), with Bader's analysis of the density", "program": "our DFT code", "known_error": "In our tests on over 100 crystals, our DFT code's and VASP's mean charges of an element differed by 0.01 e in the median, and by about 0.3 e at most, in perchlorates, where our DFT code's match a calculation with all the electrons."}, "notes": ["A Bader charge is not an oxidation state: in a salt it's usually smaller, and in an alloy it also counts how the atoms share the space.", "Our own script averages the atoms' charges, and gives any maximum of the density on a bond between two like atoms of a non-metal or metalloid to those atoms.", "The remaining notes are on the crystal's structure and ground state.", "In our tests on five chlorides and bromides, the gap in r²SCAN with a U was up to 1.5 eV too narrow. We have tested no fluoride, whose gap may be several eV too narrow.", "r²SCAN+U can choose the wrong magnetic order, or give one to a crystal that really has none."], "caution": "The crystal's structure or ground state is in some doubt; see the notes after the results.", "values": {"mean_charges_e": {"Cr": 2.12, "O": -0.81, "F": -0.7}, "mean_basin_volumes_Å3": {"Cr": 7.3, "O": 13.2, "F": 12.8}}, "structure": {"cell": {"a": 4.929, "b": 5.218, "c": 16.343, "alpha": 84.72, "beta": 81.33, "gamma": 61.81}, "sites": [["Cr", "1a", 0, 0, 0], ["Cr", "1h", 0.5, 0.5, 0.5], ["Cr", "2i", 0.111, 0.141, 0.6284], ["Cr", "2i", 0.2406, 0.2727, 0.2548], ["Cr", "2i", 0.3796, 0.3675, 0.8734], ["O", "2i", 0.1948, 0.5659, 0.3132], ["F", "2i", 0.0585, 0.6838, 0.9369], ["F", "2i", 0.0919, 0.0988, 0.346], ["F", "2i", 0.0882, 0.72, 0.4698], ["F", "2i", 0.1655, 0.5229, 0.7776], ["F", "2i", 0.1566, 0.1504, 0.9039], ["F", "2i", 0.3036, 0.9488, 0.1895], ["F", "2i", 0.3452, 0.3453, 0.5958], ["F", "2i", 0.3424, 0.9675, 0.7196], ["F", "2i", 0.41, 0.7809, 0.0305], ["F", "2i", 0.4006, 0.41, 0.1566], ["F", "2i", 0.4361, 0.8169, 0.5633]], "relaxed_in": "r²SCAN+U (U = 1 eV on Cr)", "starting_structure": "a calculated one from the Alexandria database"}, "ground_state": {"method": "r²SCAN+U", "program": "our DFT code", "energy_above_hull_meV_per_atom": 28, "magnetic_order": "ferromagnetic", "kind_of_order_is_decided_in_this_method": false}, "notes_on_the_results": {"notes": ["The remaining notes are on the crystal's structure and ground state.", "The magnetic order is undecided, since the runs disagree on how the lowest states rank."]}, "run_times": {"this_property": ["Our DFT code, r²SCAN+U single point with Bader charges (32 atoms, 112 k-points, spin-polarised): 1.8 min on 16 vCPUs (Intel Xeon)."]}}